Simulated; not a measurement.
{"fragment": "CoCp(CO)2", "formula": "CoC7H5O2", "covered_by": "I*, 8 in the cell, or 5.1 a nm²", "abbreviations": {"Cp": "cyclopentadienyl, C5H5"}, "face": "CoSi(100)", "about": "Part of a network of reactions for the thermal atomic layer deposition of CoSi on itself. The slab was cut from the crystal at rev-vdW-DF2's lattice (a = 4.419 Å), and is 7.5 Å thick, with its lowest 50% of atoms held and Co and Si outermost. In rev-vdW-DF2 it had the lowest surface energy, by only 1 to 3%, of 29 endings of 6 low-index faces that aren't polar, each in its smallest cell, at chemical potentials midway between those of the film's equilibria with its two neighbouring solids. In rev-vdW-DF2's tests of this slab with Cl, CO and an adatom, a finer k-mesh than the energies' moved an energy of adsorption by up to 0.008 eV (0.5%), a wider cell (where the site was the same) by 0.005 eV (0.3%), and more held layers by 0.01 eV (0.7%), where the percentages are of those energies' mean size. The clean slab has no moment in rev-vdW-DF2, but r²SCAN+rVV10 has a magnetic state that is 20 meV an atom lower, which isn't used.", "method": "Plane-wave PAW DFT in our DFT code. rev-vdW-DF2 made the structures and vibrations, from starts that learned potentials proposed, and r²SCAN+rVV10, optB88-vdW and RPBE are single points on those structures. optB88-vdW is close kin to rev-vdW-DF2, so their agreement shows little. RPBE has no dispersion, so it binds large fragments too weakly, to the slab and to each other. A star marks what is adsorbed. Energies are electronic, with no zero-point energy unless they say so. PET-MAD ran with D3 dispersion. The slab is Co64Si64, with its lowest 64 atoms held, in a cell of 1.56 nm² by 27.5 Å, with a dipole correction. Its k-mesh is 2×2 shifted for structures and 2×2 shifted for energies, which are extrapolated from a Gaussian smearing of 0.2 eV. Each energy had a search for lower electronic states. rev-vdW-DF2's also tested for a magnet, and the other methods have spin only where it found one. In a bond or a structure the slab's atoms are marked (s) and the layer's (l), and z is from the slab's highest atom under the layer alone. Atoms count as bonded within 1.22 times the sum of their covalent radii plus 0.1 Å, and hollows of different stacking aren't told apart. Wavenumbers are with the slab held still, so by the reduced mass the stretch of a bond to one of its atoms is too low, by up to about half where that atom is much the lighter. The layer is held still too, so the stretch of a heavy atom's bond to one of its light atoms can be several times too low. The layer's copies are spectators, and whatever the equation names is added to them. Every structure has that same count, which stay whole on the slab but are arranged anew, and its energy is taken against the layer alone, as its own search arranged it, which needn't be the lowest way. What is added can squeeze the spectators into the rest of a small cell, which can cost more than on a wide face at this coverage. Only a metal atom that is added, bare or in a complex, may bond to spectators, and not if one of its ligands is their like. Any other bond to one counts as another species, and so as another step. Whether such a layer would form, or last at a process's temperature, isn't tested here.", "the_layer_alone_in_rev-vdW-DF2": {"copies_by_their_bonds": {"I to 1 Co and 1 Si": 8}}, "known_errors": ["Against 9 binding energies of H, O and small molecules on Ru, Rh and Ir, derived from measurements, the mean absolute error was 0.33 eV (29% of the mean size) in rev-vdW-DF2, 0.49 (43%) in r²SCAN+rVV10, 0.33 (29%) in optB88-vdW and 0.29 (25%) in RPBE. In rev-vdW-DF2, all of them were too strong. RPBE's error is mostly that of NH₃ and two alkanes, which it binds too weakly or not at all. In rev-vdW-DF2, 7 differences between them of over 0.2 eV (0.61 on average) were 25% off, and 100% had the right sign. So rev-vdW-DF2 missed our pass mark (0.2 eV and 25%, with differences under 50% off and 85% right in sign). Trends between faces are barely tested. No measured case had a halogen, a precursor or a large ligand, or was on Mo or a compound.", "In all 26 whole reactions that were checked against tabulated enthalpies (of metal halides, carbonyls and RuO₄), all four methods put the way from the gaseous precursor to the film too far uphill, by a mean 1.6 to 1.9 eV a molecule (47% to 57% of the mean size). Their spread doesn't show this error, and how it's shared among the steps is unknown.", "That check is of clean faces. Among spectators only two values were checked, water's binding among O on Ru and CO's barrier to burning among O on Rh (with 0.44 of a layer, against the measured 0.5), and the mean absolute error was 0.18 eV (20% of the mean size) in rev-vdW-DF2, 0.33 (37%) in r²SCAN+rVV10, 0.18 (21%) in optB88-vdW and 0.27 (30%) in RPBE. These are too few for a pass.", "A lower arrangement may exist. A fragment that is no step's reactant has seldom had such a start.", "Of 161 random states and tops on covered faces, a search twice as long from another seed found one lower by over 0.1 eV for 29 (18%), by 1.12 eV at most, and only a higher one for 25. It found one for 1 of the 2 that had none.", "In 14 random cases with no spin in the narrower cells, VASP's r²SCAN+rVV10 gave the saddles' heights over their two ends within 0.008 eV of this program's on average (1.0% of their mean size), and 0.04 eV at worst."], "search": "The learned potential PET-MAD relaxed 56 starts, and then 32 changes to the lowest. The starts brought the free molecule down onto the layer or into a hole in it, or took its poses from the clean face, so a lower form may lie behind a barrier. Some were set aside, as two spectators came within bonding distance (1 start). Another learned potential relaxed the lowest again. DFT relaxed 5 of the proposed structures.", "reaction": "CoCp(CO)2(g) → CoCp(CO)2*", "its_energy_eV": {"covered": {"rev-vdW-DF2": -0.57, "r²SCAN+rVV10": -0.66, "optB88-vdW": -0.61, "RPBE": 1.97, "range": "2.63 eV, 276% of their mean size (0.09 eV without RPBE)", "signs": "differ, but only by RPBE's"}, "clean": {"rev-vdW-DF2": -2.22, "r²SCAN+rVV10": -2.5, "optB88-vdW": -2.27, "RPBE": -0.79}}, "rise_from_the_clean_face_eV": {"rev-vdW-DF2": 1.65, "r²SCAN+rVV10": 1.84, "optB88-vdW": 1.66, "RPBE": 2.76, "range": "1.11 eV, 56% of their mean size (0.19 eV without RPBE)", "signs": "agree"}, "entrance": {"about": "A rough estimate of what it costs to get through the layer. PET-MAD pressed the molecule through the layer onto the slab and lifted it off in several ways, and DFT relaxed only the highest point of the lowest one or two, with the height of its centre held and springs that keep its bonds from stretching far, which can raise it. A point whose layer then moved by over 0.8 Å is passed over, so the easiest way in may be lower. It lay 2.7 Å from the slab. That is no saddle, it includes any rearranging of the layer, and the factor has no entropy. The layer moved by up to 0.4 Å in that relaxation, so a point further in may lie higher.", "above_the_free_molecule_eV": {"rev-vdW-DF2": 1.17, "r²SCAN+rVV10": 1.26, "optB88-vdW": 0.96, "RPBE": 3.05, "range": "2.09 eV, 130% of their mean size (0.30 eV without RPBE)", "signs": "agree"}, "°C": [200, 300, 400], "log10_Boltzmann_factor": {"rev-vdW-DF2": [-12.4, -10.3, -8.7], "r²SCAN+rVV10": [-13.4, -11.1, -9.4], "optB88-vdW": [-10.2, -8.5, -7.2], "RPBE": [-32.5, -26.8, -22.8], "range": [22.3, 18.3, 15.6], "range_without_RPBE": [3.2, 2.6, 2.2]}}, "in_rev-vdW-DF2": {"bonded": "Co to 1 Co and 1 Si; C to 1 Co", "bonded_on_the_clean_face": "Co to 1 Co and 1 Si; C to 1 Co", "bonds_to_the_slab_Å": {"Co1–Si(s)": [2.45], "Co1–Co(s)": [2.57], "C14–Co(s)": [1.82]}, "own_bonds_Å": {"Co1–C2": 2.09, "Co1–C4": 2.08, "C2–C4": 1.43, "Co1–C6": 2.06, "C4–C6": 1.42, "Co1–C8": 2.11, "C6–C8": 1.45, "Co1–C10": 2.15, "C2–C10": 1.43, "C8–C10": 1.41, "Co1–C12": 1.74, "C12–O13": 1.15, "Co1–C14": 1.99, "C14–O15": 1.18}, "bader_charge_e": -0.08, "bader_charges_e": {"Co1": 0.52, "C2": -0.12, "C4": -0.09, "C6": -0.1, "C8": -0.08, "C10": -0.07, "C12": 0.95, "O13": -1.13, "C14": 0.73, "O15": -1.12}, "work_function_eV": {"the_layer_alone": 5.25, "with_it": 4.73}, "wavenumbers_cm-1": "73 75 91 101 105 116 135 158 185 247 324 362 383 409 442 484 510 547 558 569 588 814 818 833 839 873 915 934 984 1012 1043 1055 1115 1243 1339 1347 1396 1426 1802 1992 3116 3127 3136 3142 3150", "to_the_nearest_spectators_Å": ["H5–I(l) 2.97", "H7–I(l) 3.09", "O15–I(l) 3.33"], "structure_Å": "Co1 0.00 0.00 2.28; C2 -1.92 -0.68 2.77; H3 -2.76 -0.71 2.08; C4 -0.95 -1.72 2.97; H5 -0.93 -2.69 2.48; C6 -0.02 -1.25 3.93; H7 0.85 -1.79 4.29; C8 -0.43 0.08 4.35; H9 0.10 0.71 5.06; C10 -1.61 0.41 3.65; H11 -2.15 1.35 3.70; C12 1.68 0.38 2.48; O13 2.76 0.66 2.78; C14 -0.33 1.86 1.67; O15 -0.28 2.84 2.34; Si(s) 0.43 -1.09 0.13; Co(s) -0.56 1.10 0.04; I(l) -0.48 -5.63 2.45; I(l) 2.75 -3.21 2.31; I(l) 2.56 4.59 2.42"}, "run_times": ["a search for a fragment's layers with the learned potential PET-MAD (144 atoms): 2,284 s on 16 vCPUs (AMD EPYC).", "anneals by molecular dynamics, and relaxations with a learned potential, and not DFT (136 atoms): 52 s on one shared H100.", "relaxations with a learned potential, and not DFT, 2 runs (136 to 151 atoms): 1 s each on one shared H100.", "rev-vdW-DF2 relaxation of a slab in our DFT code, 9 runs (136 to 151 atoms): 80 to 1,050 s each on 16 vCPUs (AMD EPYC, Intel Xeon).", "rev-vdW-DF2 single point on a slab in our DFT code, with a search for lower electronic states, 5 runs (136 to 151 atoms): 56 to 1,950 s each on 16 vCPUs (AMD EPYC).", "a search for a fragment's poses with the learned potential PET-MAD (143 atoms): 3,022 s on 16 vCPUs (AMD EPYC).", "a search for a fragment's poses among spectators with the learned potential PET-MAD (151 atoms): 1,635 s on 16 vCPUs (Intel Xeon).", "r²SCAN+rVV10 single point on a slab in our DFT code, with a search for lower electronic states, 3 runs (136 to 151 atoms): 241 to 387 s each on 16 vCPUs (AMD EPYC, Intel Xeon).", "optB88-vdW single point on a slab in our DFT code, with a search for lower electronic states, 3 runs (136 to 151 atoms): 108 to 178 s each on 16 vCPUs (Intel Xeon).", "RPBE single point on a slab in our DFT code, with a search for lower electronic states, 3 runs (136 to 151 atoms): 56 to 140 s each on 16 vCPUs (AMD EPYC, Intel Xeon).", "rev-vdW-DF2 force constants of an adsorbate by finite differences in our DFT code, 3 runs (151 atoms): 986 to 1,537 s each on 16 vCPUs (AMD EPYC, Intel Xeon).", "rev-vdW-DF2 relaxation with a molecule's height held in our DFT code, with the learned potential PET-MAD choosing the steps, 2 runs (151 atoms): 625 to 1,408 s each on 16 vCPUs (AMD EPYC, Intel Xeon)."]}